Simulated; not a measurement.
{"fragment": "NbBr5", "formula": "NbBr5", "covered_by": "Si*, 21 in the cell, or 13.7 a nm²", "face": "NbSi₂(10-12)", "about": "Part of a network of reactions for the thermal atomic layer deposition of NbSi2 on itself. The slab was cut from the crystal at rev-vdW-DF2's lattice (a = 4.810, c = 6.607 Å), and is 7.6 Å thick, with its lowest 52% of atoms held and Si outermost. In rev-vdW-DF2 it had the lowest surface energy, by only 1 to 3%, of 24 endings of 6 low-index faces that aren't polar, each in its smallest cell, at chemical potentials midway between those of the film's equilibria with its two neighbouring solids. In rev-vdW-DF2's tests of this slab with Cl, CO and an adatom, a finer k-mesh than the energies' moved an energy of adsorption by up to 0.006 eV (0.5%), a wider cell (where the site was the same) by 0.01 eV (1.0%), and more held layers by 0.03 eV (2.5%), where the percentages are of those energies' mean size.", "method": "Plane-wave PAW DFT in our DFT code. rev-vdW-DF2 made the structures and vibrations, from starts that learned potentials proposed, and r²SCAN+rVV10, optB88-vdW and RPBE are single points on those structures. optB88-vdW is close kin to rev-vdW-DF2, so their agreement shows little. RPBE has no dispersion, so it binds large fragments too weakly, to the slab and to each other. A star marks what is adsorbed. Energies are electronic, with no zero-point energy unless they say so. PET-MAD ran with D3 dispersion. The slab is Nb27Si60, with its lowest 45 atoms held, in a cell of 1.53 nm² by 27.5 Å, with a dipole correction. Its k-mesh is 2×2 shifted for structures and 3×3 shifted for energies, which are extrapolated from a Gaussian smearing of 0.2 eV. Each energy had a search for lower electronic states. rev-vdW-DF2's also tested for a magnet, and the other methods have spin only where it found one. In a bond or a structure the slab's atoms are marked (s) and the layer's (l), and z is from the slab's highest atom under the layer alone. Atoms count as bonded within 1.22 times the sum of their covalent radii plus 0.1 Å, and hollows of different stacking aren't told apart. Wavenumbers are with the slab held still, so by the reduced mass the stretch of a bond to one of its atoms is too low, by up to about half where that atom is much the lighter. The layer is held still too, so the stretch of a heavy atom's bond to one of its light atoms can be several times too low. The layer serves as the surface. Its atoms stay near their places in the lowest arrangement found in which all touch the slab, and none of the slab's moves by over about 1.8 Å. Each energy is taken against that layer alone. Whatever the equation names is added to the whole layer. Whether such a layer would form, or last at a process's temperature, isn't tested here.", "the_layer_alone_in_rev-vdW-DF2": {"copies_by_their_bonds": {"Si to 1 Nb and 1 Si": 9, "Si to 1 Si": 4, "Si to 2 Nb and 2 Si": 2, "Si to 1 Nb and 3 Si": 2, "Si to 1 Nb and 2 Si": 2, "Si to 2 Nb and 1 Si": 1, "Si to 2 Si": 1}, "contacts_of_bonding_length_between_copies": {"Si–Si": 29}}, "known_errors": ["Against 9 binding energies of H, O and small molecules on Ru, Rh and Ir, derived from measurements, the mean absolute error was 0.33 eV (29% of the mean size) in rev-vdW-DF2, 0.49 (43%) in r²SCAN+rVV10, 0.33 (29%) in optB88-vdW and 0.29 (25%) in RPBE. In rev-vdW-DF2, all of them were too strong. RPBE's error is mostly that of NH₃ and two alkanes, which it binds too weakly or not at all. In rev-vdW-DF2, 7 differences between them of over 0.2 eV (0.61 on average) were 25% off, and 100% had the right sign. So rev-vdW-DF2 missed our pass mark (0.2 eV and 25%, with differences under 50% off and 85% right in sign). Trends between faces are barely tested. No measured case had a halogen, a precursor or a large ligand, or was on Mo or a compound.", "In all 26 whole reactions that were checked against tabulated enthalpies (of metal halides, carbonyls and RuO₄), all four methods put the way from the gaseous precursor to the film too far uphill, by a mean 1.6 to 1.9 eV a molecule (47% to 57% of the mean size). Their spread doesn't show this error, and how it's shared among the steps is unknown.", "That check is of clean faces. Among spectators only two values were checked, water's binding among O on Ru and CO's barrier to burning among O on Rh (with 0.44 of a layer, against the measured 0.5), and the mean absolute error was 0.18 eV (20% of the mean size) in rev-vdW-DF2, 0.33 (37%) in r²SCAN+rVV10, 0.18 (21%) in optB88-vdW and 0.27 (30%) in RPBE. These are too few for a pass.", "A lower arrangement may exist. A fragment that is no step's reactant has seldom had such a start.", "Of 161 random states and tops on covered faces, a search twice as long from another seed found one lower by over 0.1 eV for 29 (18%), by 1.12 eV at most, and only a higher one for 25. It found one for 1 of the 2 that had none.", "In 14 random cases with no spin in the narrower cells, VASP's r²SCAN+rVV10 gave the saddles' heights over their two ends within 0.008 eV of this program's on average (1.0% of their mean size), and 0.04 eV at worst."], "search": "The learned potential PET-MAD relaxed 112 starts, and then 96 changes to the lowest. The starts brought the free molecule down onto the layer, and as that could bond its centre to the surface, 72 more were docked. Another learned potential relaxed the lowest again, with more starts. DFT relaxed 5 of the proposed structures.", "reaction": "NbBr5(g) → NbBr5*", "its_energy_eV": {"covered": {"rev-vdW-DF2": -1.95, "r²SCAN+rVV10": -2.24, "optB88-vdW": -1.95, "RPBE": -0.32, "range": "1.92 eV, 119% of their mean size (0.29 eV without RPBE)", "signs": "agree"}, "clean": {"rev-vdW-DF2": -2.9, "r²SCAN+rVV10": -2.97, "optB88-vdW": -2.74, "RPBE": -1.08}}, "rise_from_the_clean_face_eV": {"rev-vdW-DF2": 0.94, "r²SCAN+rVV10": 0.73, "optB88-vdW": 0.79, "RPBE": 0.76, "range": "0.21 eV, 26% of their mean size (0.21 eV without RPBE)", "signs": "agree"}, "in_rev-vdW-DF2": {"bonded": "Nb to 3 Si; Br to 1 Si (×4)", "bonded_on_the_clean_face": "Nb to 2 Nb and 5 Si; Br to 1 Nb (×2); Br to 1 Si (×2)", "bonds_to_the_slab_Å": {"Nb1–Si(l)": [2.64, 2.72, 2.75], "Br2–Si(l)": [2.42], "Br3–Si(l)": [2.37], "Br4–Si(l)": [2.41], "Br5–Si(l)": [2.59]}, "own_bonds_Å": {"Nb1–Br2": 2.73, "Nb1–Br3": 2.85, "Nb1–Br4": 2.82, "Nb1–Br5": 2.66, "Nb1–Br6": 2.59}, "bader_charge_e": -1.18, "bader_charges_e": {"Nb1": 1.41, "Br2": -0.52, "Br3": -0.55, "Br4": -0.53, "Br5": -0.48, "Br6": -0.51}, "work_function_eV": {"the_layer_alone": 4.68, "with_it": 5.25}, "moment_of_the_cell_μB": 0.7, "structure_Å": "Nb1 0.00 0.00 3.59; Br2 -0.11 -2.50 4.68; Br3 -0.15 2.82 3.23; Br4 2.64 -0.09 4.58; Br5 -2.65 0.03 3.82; Br6 -0.17 0.90 6.01; Si(l) -0.81 0.22 1.00; Si(l) 0.33 -2.40 2.31; Si(l) 1.68 -0.04 1.56; Si(l) -0.93 3.23 1.03; Si(l) 3.68 -0.86 2.55; Si(l) -3.23 -0.39 1.33"}, "doubts": ["Some of these results are doubtful; see the notes after them."], "notes_on_the_results": {"doubts": ["NbBr5* moves an atom of the slab or the layer by 1.36 Å, so it doesn't simply lie on the face as that was cut.", "In rev-vdW-DF2 1 of 5 starts of NbBr5* on the clean face didn't stay as they were. The lowest of those became NbBr3* + 2 Br*, 0.40 eV below the given state, which may be short-lived.", "On PET-MAD 44 of 112 starts of NbBr5* on the clean face broke up, so it may split as it lands. Its state is only the lowest that stayed whole."]}, "run_times": ["a search for a fragment's layers with the learned potential PET-MAD (120 atoms): 4,608 s on 16 vCPUs (AMD EPYC).", "anneals by molecular dynamics, and relaxations with a learned potential, and not DFT (108 atoms): 109 s on one shared H100.", "relaxations with a learned potential, and not DFT, 2 runs (108 to 114 atoms): 1 to 13 s each on one shared H100.", "rev-vdW-DF2 relaxation of a slab in our DFT code, 10 runs (108 to 114 atoms): 69 to 410 s each on 16 vCPUs (AMD EPYC, Intel Xeon).", "rev-vdW-DF2 single point on a slab in our DFT code, with a search for lower electronic states, 3 runs (108 atoms): 25 to 226 s each on 16 vCPUs (AMD EPYC).", "a search for a fragment's poses with the learned potential PET-MAD (114 atoms): 1,226 s on 16 vCPUs (AMD EPYC).", "r²SCAN+rVV10 single point on a slab in our DFT code, with a search for lower electronic states (108 atoms): 526 s on 16 vCPUs (Intel Xeon).", "optB88-vdW single point on a slab in our DFT code, with a search for lower electronic states (108 atoms): 140 s on 16 vCPUs (Intel Xeon).", "RPBE single point on a slab in our DFT code, with a search for lower electronic states (108 atoms): 109 s on 16 vCPUs (Intel Xeon).", "rev-vdW-DF2 single point on a slab in our DFT code, with a search for lower electronic states (114 atoms): 147 s on 32 vCPUs (AMD EPYC).", "rev-vdW-DF2 force constants of an adsorbate by finite differences in our DFT code (114 atoms): 884 s on 16 vCPUs (AMD EPYC).", "r²SCAN+rVV10 single point on a slab in our DFT code, with a search for lower electronic states (114 atoms): 161 s on 32 vCPUs (AMD EPYC).", "optB88-vdW single point on a slab in our DFT code, with a search for lower electronic states (114 atoms): 104 s on 32 vCPUs (AMD EPYC).", "RPBE single point on a slab in our DFT code, with a search for lower electronic states (114 atoms): 187 s on 32 vCPUs (Intel Xeon)."]}